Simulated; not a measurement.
{"formula": "Co8RhS8", "space_group": "Fm-3m", "property": "band gap", "method": {"name": "HSE06, without phonons or spin–orbit coupling", "program": "dft", "known_error": "In our tests HSE06 left no gap in two magnets that are measured to have one of about 1 eV or more."}, "notes": ["The calculation keeps the crystal's symmetry, so it could miss a gap that needs orbitals or charges to order, or atoms to pair.", "The remaining notes are on the crystal's structure and ground state.", "r²SCAN puts the magnetic metals Cr, Fe and Co too low in energy beside many of their compounds, so this crystal's energy above the hull may be too high."], "caution": "Some of these results are doubtful; see the notes after them.", "values": {"band_gap_eV": 0.0, "sizes_of_the_largest_moments_within_atomic_spheres_μB": {"Co": 1.99, "S": 0.12}}, "structure": {"cell": {"a": 9.83}, "sites": [["Co", "32f", 0.3739, 0.3739, 0.3739], ["Rh", "4a", 0, 0, 0], ["S", "8c", 0.25, 0.25, 0.25], ["S", "24e", 0.2438, 0, 0]], "relaxed_in": "r²SCAN", "starting_structure": "a calculated one from the Materials Project"}, "ground_state": {"method": "r²SCAN", "program": "dft", "energy_above_hull_meV_per_atom": 12, "band_gap_eV": 0.0, "magnetic_order": "antiferromagnetic", "kind_of_order_is_decided_in_this_method": false}, "notes_on_the_results": {"notes": ["HSE06's state is the lower of two that were found with the d or f orbitals filled differently, by 76 meV per atom.", "The moments change markedly in HSE06: one on Co is 1.99 μB, against 0.43 μB in r²SCAN.", "The remaining notes are on the crystal's structure and ground state.", "The magnetic order is undecided, since the lowest states are too close to rank with confidence. DFT often gives a metal weak moments that the real one lacks, so this one's may not be real."]}, "run_times": {"this_property": ["HSE06 single point with band energies, 2 runs (17 atoms, 75 k-points, bands at 5 k-points, spin-polarised): 13 to 16 min each on 16 vCPUs (AMD EPYC).", "PBEsol+U single point (17 atoms, 16 k-points, spin-polarised): 22 s on 4 vCPUs (AMD EPYC).", "PBEsol+U search for the lowest filling of the orbitals (17 atoms, 16 k-points, spin-polarised, light settings): 4.8 min on 4 vCPUs (AMD EPYC).", "PBEsol+U single point, 3 runs (17 atoms, 16 k-points, spin-polarised): 14 to 80 s each on 4 vCPUs (AMD EPYC), summing to 2.5 min.", "Together these used 8.2 vCPU-hours."]}}